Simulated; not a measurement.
{"material": "amorphous Al₈₀Zr₂₀ oxynitride with 16% N", "family": "silicate glasses and oxynitrides", "design": {"base": "Al", "second": "Zr", "second_percent": 20, "third": null, "third_percent": 0, "fourth": null, "fourth_percent": 0, "nitrogen": 16}, "nominal_atomic_percent": {"Al": 32.24, "N": 9.55, "O": 50.15, "Zr": 8.06}, "method": "One cell of this glass, which learned potentials quenched from the melt and DFT then relaxed. One cell's values scatter about the glass's. Springs kept the hot anions from pairing. So fast a quench leaves more disorder than a real glass has, and the composition may really crystallise or unmix. VASP then calculated the cells in r²SCAN+rVV10 at one k-point, without spin. A cell counts as relaxed if no force is over 0.15 eV/Å. A learned potential proposes how the ions follow a strain or a field, and directions in which it slides are pinned. That can leave one cell's modulus a fifth too high. The moduli are Voigt's averages, an upper bound. Neighbours are counted within 1.32 times the cation's usual distance to its three nearest anions, and their means are over the cations. The mean bond length averages each kind of bond's median. The formation energy is from the elements' crystals and molecules, whose runs had their own cutoff and k-meshes, with no correction. The electrons' responses are plain r²SCAN's. The spectrum is of independent electrons on a finer mesh, with the empty bands raised by HSE06's shift. Tauc's line is fitted where α is 30,000 to 200,000 per cm, and no gap is given where it ends well below the cells' lowest transitions. The index is at 633 nm, from ε∞ in a finite field, with that spectrum's dispersion.", "check_against_measurements": {"summary": "Against measurements on dense films and bulk glasses of oxides and oxynitrides, this method's mean error, and its root-mean-square error in a change, were: density 1% low and 5% (45 cases); Young's modulus 18% low and 21% (29 cases); index 1% high and 3% (34 cases); dielectric constant κ 3% low and 37% (76 cases); Tauc gap 13% low and 23% (31 cases, and 1 with no value). Over amorphous materials of all sorts, they were 1% high and 2% for 50 bond lengths, and 1% high and 13% for 53 coordination numbers. No formation energy or thermal conductivity was compared.", "properties": {"density": {"bar": "met", "least_change_taken_as_resolved": "12%"}, "Young's modulus": {"bar": "missed, with an error in a change of 21% (23% among films), against a bar of 11% and 64% for predicting no change", "least_change_taken_as_resolved": "26%"}, "refractive index": {"bar": "missed, with an error in a change of 4.1% among films, against a bar of 3.5% and 19% for predicting no change", "least_change_taken_as_resolved": "7%"}, "dielectric constant κ": {"bar": "missed, with an error in a change of 37% (45% among films), against a bar of 15% and 90% for predicting no change", "least_change_taken_as_resolved": "57%"}, "Tauc gap": {"bar": "missed, with an error in a change of 23%, against a bar of 9% and 39% for predicting no change", "least_change_taken_as_resolved": "26%"}, "mean bond length": {"bar": "missed, with an error in a change of 2.7% among films, against a bar of 2% and 22% for predicting no change", "least_change_taken_as_resolved": "4%"}, "mean coordination number": {"bar": "missed, with an error in a change of 13% (15% among films), against a bar of 10% and 69% for predicting no change", "least_change_taken_as_resolved": "17%"}}}, "atoms_in_the_cell": {"Al": 32, "N": 10, "O": 49, "Zr": 8}, "density_g_per_cm3": 3.719, "youngs_modulus_gpa": 155.152, "mean_coordination": 4.725, "mean_bond_length_angstrom": 1.901, "formation_energy_ev_per_atom": -2.946, "bulk_modulus_gpa": 142.616, "shear_modulus_gpa": 58.828, "failures": [], "structure_from_the_learned_potential": {"cubic_cell_side_angstrom": 10.394, "positions_angstrom": {"Al": [[9.33, 7.389, 8.517], [6.337, 8.676, 10.099], [7.142, 9.177, 7.333], [3.422, 3.299, 9.832], [9.46, 0.318, 8.304], [3.512, 7.525, 9.101], [1.256, 9.027, 7.66], [3.038, 6.154, 4.102], [8.634, 4.272, 8.171], [4.939, 0.822, 0.399], [3.257, 8.704, 4.476], [6.167, 4.166, 6.099], [4.919, 7.223, 6.647], [1.807, 7.316, 1.461], [3.086, 4.864, 6.941], [4.511, 2.003, 5.732], [1.929, 0.646, 0.734], [7.639, 1.877, 6.283], [9.162, 5.324, 0.554], [6.127, 2.438, 8.6], [9.973, 2.216, 0.824], [6.267, 9.181, 2.861], [8.954, 0.879, 3.594], [1.052, 9.215, 3.018], [1.332, 4.121, 1.697], [1.211, 4.018, 4.7], [8.077, 6.294, 5.971], [7.376, 0.994, 1.095], [4.305, 10.206, 7.769], [9.923, 6.117, 3.177], [0.887, 6.958, 5.865], [4.039, 0.439, 2.984]], "N": [[0.685, 0.405, 7.299], [10.262, 10.138, 4.16], [7.242, 3.356, 7.446], [2.211, 7.652, 3.265], [9.695, 6.71, 4.933], [1.975, 5.478, 5.555], [9.559, 6.908, 10.264], [7.937, 0.409, 7.311], [8.642, 1.886, 2.058], [1.044, 9.412, 1.181]], "O": [[4.777, 9.443, 3.785], [3.512, 0.216, 1.315], [2.829, 4.261, 0.799], [5.386, 8.934, 6.996], [2.425, 1.663, 9.652], [2.631, 7.063, 0.034], [9.694, 7.929, 2.596], [10.125, 4.269, 3.722], [7.006, 7.64, 3.69], [8.733, 2.112, 4.855], [0.787, 5.873, 1.915], [5.874, 0.448, 1.925], [7.89, 8.089, 6.181], [6.577, 1.692, 10.106], [3.678, 6.386, 7.684], [4.419, 5.615, 3.12], [7.97, 4.663, 9.779], [1.806, 8.649, 5.805], [5.149, 9.97, 9.523], [7.807, 9.79, 0.472], [2.926, 9.064, 8.325], [3.424, 0.545, 6.13], [5.751, 5.49, 0.676], [10.24, 3.933, 0.638], [6.104, 8.08, 1.419], [4.354, 3.862, 6.093], [1.403, 2.602, 5.745], [1.147, 2.006, 1.614], [2.445, 10.234, 3.708], [7.559, 8.199, 8.779], [5.031, 1.472, 7.605], [10.118, 3.544, 7.847], [2.559, 3.819, 8.261], [4.096, 2.021, 3.794], [6.15, 5.954, 6.795], [8.677, 5.936, 7.594], [2.295, 4.074, 3.278], [5.02, 3.84, 9.026], [6.28, 3.902, 2.733], [6.221, 2.375, 5.309], [10.018, 9.142, 8.922], [7.457, 4.881, 5.003], [4.092, 7.26, 5.131], [0.501, 7.388, 7.535], [8.409, 5.456, 2.24], [5.265, 7.382, 9.327], [9.952, 1.441, 9.625], [7.631, 10.105, 3.59], [4.447, 2.493, 0.753]], "Zr": [[4.232, 3.615, 2.416], [6.274, 6.166, 2.434], [8.784, 8.562, 4.39], [1.148, 2.319, 8.088], [6.119, 5.509, 9.195], [8.111, 3.604, 3.484], [1.409, 0.612, 5.394], [9.559, 8.739, 0.604]]}}, "structure_relaxed_by_dft": {"cubic_cell_side_angstrom": 10.397, "positions_angstrom": {"Al": [[9.327, 7.384, 8.518], [6.345, 8.682, 10.096], [7.155, 9.183, 7.325], [3.416, 3.298, 9.827], [9.467, 0.318, 8.317], [3.52, 7.529, 9.108], [1.248, 9.031, 7.67], [3.053, 6.204, 4.12], [8.624, 4.269, 8.186], [4.931, 0.82, 0.393], [3.267, 8.744, 4.503], [6.166, 4.167, 6.106], [4.935, 7.228, 6.665], [1.82, 7.336, 1.474], [3.088, 4.867, 6.938], [4.513, 1.999, 5.721], [1.925, 0.63, 0.724], [7.656, 1.878, 6.286], [9.151, 5.323, 0.555], [6.112, 2.442, 8.606], [9.976, 2.219, 0.826], [6.272, 9.183, 2.86], [8.961, 0.88, 3.592], [1.074, 9.229, 3.021], [1.335, 4.139, 1.689], [1.22, 4.015, 4.688], [8.087, 6.286, 5.976], [7.371, 0.994, 1.095], [4.31, 10.206, 7.771], [9.926, 6.113, 3.174], [0.886, 6.97, 5.859], [4.052, 0.45, 2.976]], "N": [[0.687, 0.406, 7.304], [10.27, 10.14, 4.151], [7.237, 3.35, 7.455], [2.222, 7.679, 3.281], [9.696, 6.701, 4.931], [1.981, 5.485, 5.542], [9.559, 6.905, 10.267], [7.963, 0.403, 7.295], [8.64, 1.888, 2.059], [1.061, 9.382, 1.179]], "O": [[4.783, 9.454, 3.784], [3.508, 0.214, 1.313], [2.821, 4.265, 0.782], [5.399, 8.938, 7.005], [2.427, 1.653, 9.643], [2.668, 7.066, 0.059], [9.682, 7.925, 2.596], [10.122, 4.271, 3.728], [6.998, 7.648, 3.69], [8.741, 2.111, 4.853], [0.806, 5.884, 1.935], [5.868, 0.44, 1.919], [7.899, 8.078, 6.183], [6.574, 1.693, 10.107], [3.676, 6.391, 7.689], [4.409, 5.614, 3.146], [7.955, 4.663, 9.795], [1.798, 8.668, 5.811], [5.149, 9.969, 9.527], [7.806, 9.794, 0.469], [2.93, 9.062, 8.328], [3.45, 0.512, 6.105], [5.711, 5.478, 0.692], [10.241, 3.939, 0.649], [6.113, 8.081, 1.41], [4.356, 3.864, 6.098], [1.428, 2.606, 5.746], [1.143, 1.987, 1.602], [2.451, 10.255, 3.706], [7.572, 8.218, 8.775], [5.004, 1.479, 7.621], [10.099, 3.529, 7.837], [2.548, 3.831, 8.262], [4.121, 2.029, 3.788], [6.155, 5.951, 6.812], [8.679, 5.931, 7.605], [2.284, 4.02, 3.259], [5.006, 3.842, 9.025], [6.277, 3.911, 2.742], [6.228, 2.367, 5.323], [10.037, 9.144, 8.928], [7.455, 4.882, 5.008], [4.097, 7.291, 5.156], [0.485, 7.398, 7.525], [8.405, 5.461, 2.239], [5.278, 7.382, 9.32], [9.955, 1.44, 9.635], [7.639, 10.113, 3.579], [4.439, 2.488, 0.744]], "Zr": [[4.223, 3.625, 2.404], [6.26, 6.168, 2.44], [8.787, 8.559, 4.39], [1.148, 2.326, 8.085], [6.107, 5.505, 9.209], [8.107, 3.603, 3.482], [1.412, 0.611, 5.399], [9.562, 8.734, 0.611]]}}, "run_times": ["melt and quench on the learned potential PET-MAD-S 1.6 (with VASP's single points, to correct its pressure), 6 runs (97 to 104 atoms): 5,369 to 9,700 s each on 4 vCPUs (AMD EPYC).", "r²SCAN+rVV10 relaxation in VASP, 6 runs (97 to 104 atoms): 188 to 534 s each on 16 vCPUs (AMD EPYC, Intel Xeon).", "r²SCAN response to a field in VASP, 4 runs (97 to 104 atoms): 565 to 1,370 s each on 16 vCPUs (AMD EPYC, Intel Xeon).", "r²SCAN+rVV10 force constants in VASP, 4 runs (97 to 104 atoms): 354 to 523 s each on 16 vCPUs (Intel Xeon).", "r²SCAN+rVV10 elastic constants in VASP, 6 runs (97 to 104 atoms): 629 to 1,268 s each on 16 vCPUs (AMD EPYC, Intel Xeon).", "HSE06 levels in VASP, 4 runs (97 to 104 atoms): 58 to 96 s each on 16 vCPUs (AMD EPYC, Intel Xeon).", "r²SCAN optical spectrum in VASP, 4 runs (97 to 104 atoms): 327 to 998 s each on 16 vCPUs (AMD EPYC, Intel Xeon)."]}